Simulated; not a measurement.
{"formula": "SrNiGe", "space_group": "C2/m", "property": "optical response and colour of a metal", "method": {"name": "r²SCAN", "program": "dft", "known_error": "In our tests on 21 metals, its reflectance near 633 nm missed the measured one by 4 percentage points in the median, but by 19 to 28 in copper, TiN and AuAl₂, and in an earlier test by 38 in VN."}, "notes": ["The spectrum is that of independent particles, without local fields or spin–orbit coupling. The free electrons' damping isn't calculated, but taken as 0.1 eV. The transitions between bands are smeared by 0.1 eV, and their lifetimes, which would smooth peaks and dips, are left out.", "A reflectance is a flat surface's at normal incidence, and the colour is that of its mirror reflection in daylight. They and ε are means over polarisations. The film is free-standing and has that mean ε, and the sunlight is AM1.5G. The sphere is far smaller than the wavelength, and a value for a range is a mean over photon energy.", "The lowest plasmon is taken as the first energy at which ε₁ rises through zero with an ε₂ under 2, or under 5 if that zero is sharp. The strongest peak of energy loss can lie far higher. Over 8 eV ε₁ often grazes zero, so the plasmon can be many eV wide, and another zero could have counted. Its energy hasn't been tested against measurement."], "structure": {"cell": {"a": 11.815, "b": 4.148, "c": 5.706, "beta": 104.07}, "sites": [["Sr", "4i", 0.1063, 0, 0.3071], ["Ni", "4i", 0.206, 0, 0.8781], ["Ge", "4i", 0.3773, 0, 0.1896]], "relaxed_in": "r²SCAN", "starting_structure": "a calculated one from the Alexandria database"}, "values": {"unscreened_plasma_energy_of_free_electrons_eV": 2.96, "least_unscreened_plasma_energy_over_polarisations_eV": 2.16, "polarisation_of_plasmon_and_onset": "in the direction in which the crystal conducts best", "lowest_plasmon_eV": 12.63, "interband_onset_eV": null, "reflectance_percent": {"450 nm": 37, "550 nm": 42, "633 nm": 48, "650 nm": 49}, "permittivity_at_633_nm": {"ε1": -1.8, "ε2": 11}, "interband_ε2": {"0.5 eV": 38, "0.75 eV": 31, "1 eV": 25, "1.25 eV": 15, "1.5 eV": 14, "2 eV": 11, "3 eV": 7.4, "5 eV": 5.1}, "plasmonic_quality_−ε1/ε2_at_633_nm": 0.16, "colour_CIELAB": {"L*": 71, "a*": 3, "b*": 7, "C*": 8}, "sunlight_absorbed_by_an_opaque_piece_percent": 51, "daylight_through_a_10_nm_film_percent": 44, "width_of_hyperbolic_range_eV": 0.0, "absorption_of_a_small_sphere_in_water_um2_per_um3": {"400 to 700 nm": 25, "700 to 1350 nm": 7.3}, "mean_interband_ε2_from_800_to_2500_nm": 24}, "ground_state": {"method": "r²SCAN", "program": "dft", "energy_above_hull_meV_per_atom": 5, "magnetic_order": "none"}, "notes_on_the_results": {"notes": ["The free electrons' plasma energy is 2.96 eV (3.7 along b, 2.9 perpendicular to the bc plane and 2.2 along c). The plasmon is given for light polarised in the direction in which the crystal conducts best. That polarisation's ε₁ first rises through zero at 3.60 eV, but with an ε₂ of 5.0 that is too damped to count as a plasmon. With such a loss a zero counts only if its width is under a fifth of its energy, and this one's width is 2.24 eV. The lowest zero that is sharp, or has little loss, is the plasmon at 12.63 eV.", "For light polarised in the direction in which the crystal conducts best, the ε₂ of the transitions between bands is already over 1 at 0.3 eV, the lowest energy that is looked at, so no onset is given. A clear window, in which it stays under 1 just above the plasmon, is looked for only where the plasmon lies under 5 eV.", "At 633 nm, by axis, ε is −4.8 + 11i along b, −1.1 + 14i at 49° from c and 0.42 + 9.6i at 35° from a. Depending on the polarisation, the reflectance runs from 40 to 55%, a contrast of 14 points by the unrounded values.", "The absorption of a small sphere of it in water has no strong, clear peak between 0.5 and 5 eV, but rises to 68 μm² per μm³ by 5 eV. The sphere's plasmon needs ε₁ near −3.5 and a small ε₂.", "From 0.68 eV to 3.61 eV, ε₁ is negative for one polarisation and positive for another, and that is the widest of several such stretches. But to count as hyperbolic it has to be larger in size than ε₂ in both, and no such range is 0.05 eV wide. Within that stretch it comes nearest at 1.44 eV, where ε is −13 + 16i along b and 11 + 15i at 26° from c.", "The remaining notes are on the crystal's structure and ground state.", "The crystal lies 5 meV per atom above another structure of this formula, one built by analogy with a form of SrPtGe, in space group P2_13."]}, "run_times": {"this_property": ["r²SCAN single point with independent-particle optics (6 atoms, 432 k-points, 102 bands, k·p interpolation between the k-points): 1.8 min on 4 vCPUs (AMD EPYC)."]}}